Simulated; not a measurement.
{"formula": "Na3YCl6", "space_group": "P2_1/c", "property": "orbital make-up of the electronic states", "method": {"name": "r²SCAN+rVV10, with Löwdin's projections of the states", "program": "our DFT code", "known_error": "In our tests on 61 crystals, our DFT code and VASP agreed within 0.05 eV on a centre and 1 point on a share nine times in ten, but another choice of orbitals often changes a share by 10 to 60% of itself, and typically moves a centre by 0.1 eV, or by 0.3 for an early metal's d and 0.7 for a metal's p."}, "notes": ["Our DFT code projects the states on free atoms' orbitals, made orthogonal by Löwdin's method, and our own script averages over energy, so counts and shares are approximate.", "A shell's centre is the mean energy of the middle 80% of its filled states, over all its element's atoms, and its marks are the means around their 10% and 90% points. Its count includes its share of the bonds, so a formally empty shell has one too.", "Energies are from the valence-band top, and states are counted down to −17 eV. A shell may have gaps between its marks, so its centre is a mean and needn't be a level. Weight in a distant band can pull a mark far out, and the centre too.", "The shares of the highest filled and the lowest empty state are means over any states that are degenerate with them. Those within 0.3 eV can differ, since a flatter band nearby can outweigh that state.", "The rest of the states lies in shells that aren't named, such as most elements' outer s, or in no orbital, as between the atoms. Most metals' empty p shells aren't projected on, so their neighbours' counts and shares take in part of that weight.", "The d shell of Y is wide enough to take in part of the neighbours' states, so its weight in the filled states can be too high.", "The remaining notes are on the crystal's structure and ground state.", "The gap of a halide in r²SCAN+rVV10 is typically 25 to 35% too narrow, by our tests."], "structure": {"cell": {"a": 6.705, "b": 7.228, "c": 11.946, "beta": 122.89}, "sites": [["Na", "2a", 0, 0, 0], ["Na", "4e", 0.2081, 0.0877, 0.7419], ["Y", "2d", 0.5, 0, 0.5], ["Cl", "4e", 0.1112, 0.1802, 0.4311], ["Cl", "4e", 0.2514, 0.6915, 0.4204], ["Cl", "4e", 0.4051, 0.063, 0.2575]], "relaxed_in": "r²SCAN+rVV10", "starting_structure": "a measured one from the Crystallography Open Database"}, "values": {"filled_shells": {"Y 4d": {"electrons_per_atom": 1.6, "centre_eV": null, "lower_mark_eV": null, "upper_mark_eV": -0.9}, "Cl 3p": {"electrons_per_atom": 5.6, "centre_eV": -1.06, "lower_mark_eV": -2.1, "upper_mark_eV": -0.2}}, "shares_within_0.3_eV_of_the_valence_band_top_percent": {"Cl 3p": 99, "Y 4d": 1, "the rest": 1}, "shares_within_0.3_eV_of_the_conduction_band_bottom_percent": {"Y 4d": 82, "Cl 3p": 10, "the rest": 8}, "shares_of_the_highest_filled_state_percent": {"Cl 3p": 99, "the rest": 1}, "shares_of_the_lowest_empty_state_percent": {"Y 4d": 82, "Cl 3p": 7, "the rest": 11}}, "ground_state": {"method": "r²SCAN+rVV10", "program": "our DFT code", "energy_above_hull_meV_per_atom": 5, "magnetic_order": "none"}, "notes_on_the_results": {"notes": ["Part of Y 4d lies far down, among the s bands, which pull its lower mark down to −13.2 eV, and can pull its centre too, which comes out at −3.18 eV, so neither is given as a value."]}, "run_times": {"this_property": ["Our DFT code, r²SCAN+rVV10 single point with density of states (20 atoms, 48 k-points, 432-point k-mesh for the density of states): 59 s on 16 vCPUs (AMD EPYC)."]}}